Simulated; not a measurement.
{"material": "Ag(001) on Ta-ended TaN(0001) (tungsten carbide structure)", "family": "metal films on conducting carbides and nitrides", "design": {"metal": "Ag(001)", "substrate": "theta-TaN(0001):Ta"}, "interface": "Ag(001) on Ta-ended TaN(0001) (tungsten carbide structure)", "metal_structure": "fcc", "model": "A clean film on a clean face, at 0 K. It is strained to a common cell with at least six of its atoms to a layer, and never to a smaller one or a multiple of that, even where the two lattices match, so it usually meets the face at many different sites. The work of adhesion is the work to part them, or twice the metal's surface energy if that is less. The contact angle follows from it by the Young–Dupré equation.", "method": "r²SCAN+rVV10 with PAW at 450 eV, in the DFT code. The learned potential PET-MAD searched for the face's reconstruction and the film's placing, and DFT relaxed the lowest that it found, with the ceramic's lower half held and the film's outer layers rigid. There is no dipole correction. Each material's crystal and surface energy, and an insulator's band edges, were calculated once beforehand, and aren't among this design's timed runs.", "check_against_measurements": {"summary": "The work of adhesion was compared with published wetting, mostly read at second hand (Samsonov 1980, Xiao 1996, Nicholas 1998, Frage 2002, and others). Nearly all is of liquid drops, whose works were divided by 0.78, the median ratio of the liquids' measured tensions to the calculated surface energies. Only six pairs on these crystals were scored, too few for a verdict. Changes between Ag, Cu, Co and Ni on TiN were 0.89 J/m² off, against 1.68 for predicting none. The one change of substrate was 2.7 J/m² off, against a single doubtful angle for Co on ZrN, so the least change is supported only for a change of metal. On TiN and TiC, Ag, Cu, Co and Sn came out 0.5 to 1.2 J/m² too high. Pairs that reacted in the laboratory or were disputed were left out, though some are allowed here, such as Co on TiC. The angle was not scored, and the height is unchecked. Those six are all on the rock salt structure. Two that were found later, Cu on Mo₂C and Ag on Ti₂SnC, were missed by 0.1 and 0.2 J/m². The second was calculated to wet fully, so its value is just twice silver's surface energy. The other structures are unchecked, as are films of Sb, Bi and compounds.", "properties": {"work of adhesion": {"bar": "missed, with an error in a change of 1.30 J/m² where at most 0.45 was allowed, on 4 independent changes where 8 were needed", "least_change_taken_as_resolved": "1.5 J/m²"}}}, "warnings": ["This face's ending names its highest atoms, or an ionic crystal's highest cation, which needn't make up its whole outer plane."], "caution": "Some of these results are doubtful; see the notes after them.", "work_of_adhesion_J_per_m2": 2.59, "work_to_part_J_per_m2": 3.47, "work_to_part_before_sides_relax_J_per_m2": 3.75, "work_to_part_by_PET_MAD_J_per_m2": 3.48, "given_back_as_sides_relax_J_per_m2": {"film": 0.28, "ceramic": 0.01}, "contact_angle_degrees": 0, "metal_surface_energy_J_per_m2": 1.29, "ceramic_surface_energy_mean_of_both_faces_J_per_m2": 4.51, "first_layer_above_highest_ceramic_atom_angstrom": 2.33, "first_layer_to_nearest_ceramic_atom": {"Ag–Ta": {"least_angstrom": 2.79, "mean_angstrom": 2.84, "film_atoms": 11, "film_atoms_near_the_least": 11, "near_means_within_angstrom": 0.35}, "Ag–N": {"least_angstrom": 3.73, "mean_angstrom": 3.8, "film_atoms": 11, "film_atoms_near_the_least": 11, "near_means_within_angstrom": 0.35}}, "in_the_top_angstrom_of_a_cell_of_the_bare_face": "1 Ta", "area_angstrom2": 89.2, "film_principal_strains": [0.0167, -0.0395], "angle_as_laid_between_film_shortest_in_plane_bond_and_face_shortest_repeat_degrees": 13.9, "k_mesh": [3, 3, 1], "crystals": ["TaN is indexed in P-6m2, with a = 2.930 Å, c = 2.880 Å, as DFT relaxed it. It started from the Crystallography Open Database's entry 1538016, which PET-MAD relaxed first."], "structure_relaxed_by_PET_MAD": {"cell_angstrom": [[4.395, -7.612, 0.0], [10.254, 2.537, 0.0], [0.0, 0.0, 26.684]], "elements": ["Ta", "Ta", "Ta", "Ta", "Ta", "Ta", "Ta", "Ta", "Ta", "Ta", "Ta", "Ta", "N", "N", "N", "N", "N", "N", "N", "N", "N", "N", "N", "N", "Ta", "Ta", "Ta", "Ta", "Ta", "Ta", "Ta", "Ta", "Ta", "Ta", "Ta", "Ta", "N", "N", "N", "N", "N", "N", "N", "N", "N", "N", "N", "N", "Ta", "Ta", "Ta", "Ta", "Ta", "Ta", "Ta", "Ta", "Ta", "Ta", "Ta", "Ta", "N", "N", "N", "N", "N", "N", "N", "N", "N", "N", "N", "N", "Ag", "Ag", "Ag", "Ag", "Ag", "Ag", "Ag", "Ag", "Ag", "Ag", "Ag", "Ag", "Ag", "Ag", "Ag", "Ag", "Ag", "Ag", "Ag", "Ag", "Ag", "Ag", "Ag", "Ag", "Ag", "Ag", "Ag", "Ag", "Ag", "Ag", "Ag", "Ag", "Ag", "Ag", "Ag", "Ag", "Ag", "Ag", "Ag", "Ag", "Ag", "Ag", "Ag", "Ag"], "positions_angstrom": [[4.434, -7.62, 12.358], [2.875, -0.008, 12.356], [5.832, 0.01, 12.414], [8.829, 0.005, 12.381], [1.46, -2.598, 12.374], [4.355, -2.513, 12.372], [7.334, -2.489, 12.386], [10.264, -2.586, 12.394], [2.952, -5.11, 12.379], [5.857, -5.018, 12.367], [8.764, -5.088, 12.375], [11.745, -5.104, 12.422], [7.323, 0.845, 10.944], [10.259, 0.837, 10.916], [2.92, -1.693, 10.912], [5.854, -1.672, 10.937], [8.796, -1.688, 10.931], [11.722, -1.726, 10.922], [4.392, -4.215, 10.918], [7.325, -4.205, 10.927], [10.249, -4.249, 10.937], [13.193, -4.245, 10.925], [5.857, -6.752, 10.91], [4.381, 0.848, 10.93], [0.0, -0.001, 9.483], [2.929, 0.004, 9.483], [5.859, 0.005, 9.495], [8.789, -0.001, 9.49], [1.465, -2.543, 9.486], [4.394, -2.532, 9.488], [7.324, -2.53, 9.491], [10.255, -2.543, 9.492], [2.931, -5.079, 9.488], [5.86, -5.068, 9.486], [8.789, -5.072, 9.49], [11.72, -5.079, 9.495], [7.325, 0.846, 8.089], [10.254, 0.846, 8.089], [2.93, -1.692, 8.089], [5.86, -1.692, 8.089], [8.79, -1.692, 8.089], [11.719, -1.692, 8.089], [4.395, -4.229, 8.089], [7.325, -4.229, 8.089], [10.254, -4.229, 8.089], [13.184, -4.229, 8.089], [5.86, -6.766, 8.089], [4.395, 0.846, 8.089], [0.0, -0.0, 6.539], [2.93, -0.0, 6.539], [5.86, -0.0, 6.539], [8.79, -0.0, 6.539], [1.465, -2.537, 6.539], [4.395, -2.537, 6.539], [7.325, -2.537, 6.539], [10.255, -2.537, 6.539], [2.93, -5.075, 6.539], [5.86, -5.075, 6.539], [8.79, -5.075, 6.539], [11.72, -5.075, 6.539], [7.326, 0.846, 5.5], [10.255, 0.846, 5.5], [2.931, -1.691, 5.5], [5.861, -1.691, 5.5], [8.79, -1.691, 5.5], [11.72, -1.691, 5.5], [4.396, -4.228, 5.5], [7.326, -4.228, 5.5], [10.255, -4.228, 5.5], [13.185, -4.228, 5.5], [5.861, -6.766, 5.5], [4.396, 0.846, 5.5], [7.626, -3.87, 14.795], [5.707, -1.809, 14.795], [3.961, 0.402, 14.828], [5.666, -6.118, 14.833], [11.854, -2.99, 14.862], [9.643, -1.3, 14.844], [7.416, 0.351, 14.841], [10.127, -5.091, 14.861], [3.723, -3.771, 14.835], [11.884, 1.078, 14.85], [13.601, -5.181, 14.871], [7.842, -5.488, 17.047], [5.686, -3.684, 16.985], [3.628, -1.717, 16.944], [1.424, 0.061, 17.152], [11.906, -5.187, 17.088], [9.81, -3.304, 17.008], [7.652, -1.582, 16.98], [5.613, 0.327, 17.074], [13.919, -3.159, 16.991], [11.838, -1.176, 16.981], [9.644, 0.561, 16.99], [7.752, -3.485, 19.146], [5.621, -1.64, 19.146], [3.49, 0.206, 19.146], [5.754, -5.561, 19.146], [11.88, -3.254, 19.146], [9.75, -1.409, 19.146], [7.619, 0.436, 19.146], [9.883, -5.33, 19.146], [3.624, -3.716, 19.146], [11.747, 0.667, 19.146], [14.011, -5.1, 19.146], [7.818, -5.446, 21.184], [5.688, -3.6, 21.184], [3.557, -1.755, 21.184], [1.426, 0.09, 21.184], [11.947, -5.215, 21.184], [9.816, -3.37, 21.184], [7.685, -1.524, 21.184], [5.554, 0.321, 21.184], [13.944, -3.139, 21.184], [11.814, -1.294, 21.184], [9.683, 0.552, 21.184]]}, "structure_relaxed_by_DFT": {"cell_angstrom": [[4.395, -7.612, 0.0], [10.254, 2.537, 0.0], [0.0, 0.0, 26.684]], "elements": ["Ta", "Ta", "Ta", "Ta", "Ta", "Ta", "Ta", "Ta", "Ta", "Ta", "Ta", "Ta", "N", "N", "N", "N", "N", "N", "N", "N", "N", "N", "N", "N", "Ta", "Ta", "Ta", "Ta", "Ta", "Ta", "Ta", "Ta", "Ta", "Ta", "Ta", "Ta", "N", "N", "N", "N", "N", "N", "N", "N", "N", "N", "N", "N", "Ta", "Ta", "Ta", "Ta", "Ta", "Ta", "Ta", "Ta", "Ta", "Ta", "Ta", "Ta", "N", "N", "N", "N", "N", "N", "N", "N", "N", "N", "N", "N", "Ag", "Ag", "Ag", "Ag", "Ag", "Ag", "Ag", "Ag", "Ag", "Ag", "Ag", "Ag", "Ag", "Ag", "Ag", "Ag", "Ag", "Ag", "Ag", "Ag", "Ag", "Ag", "Ag", "Ag", "Ag", "Ag", "Ag", "Ag", "Ag", "Ag", "Ag", "Ag", "Ag", "Ag", "Ag", "Ag", "Ag", "Ag", "Ag", "Ag", "Ag", "Ag", "Ag", "Ag"], "positions_angstrom": [[4.39, -7.642, 12.372], [2.918, 0.007, 12.366], [5.867, 0.015, 12.388], [8.817, -0.008, 12.366], [1.443, -2.534, 12.368], [4.39, -2.504, 12.385], [7.323, -2.534, 12.368], [10.265, -2.563, 12.345], [2.931, -5.065, 12.366], [5.848, -5.058, 12.368], [8.789, -5.084, 12.367], [11.734, -5.087, 12.361], [7.333, 0.842, 10.92], [10.255, 0.841, 10.901], [2.924, -1.687, 10.924], [5.858, -1.683, 10.927], [8.793, -1.698, 10.915], [11.721, -1.694, 10.915], [4.393, -4.217, 10.923], [7.321, -4.227, 10.921], [10.256, -4.24, 10.911], [13.189, -4.231, 10.919], [5.853, -6.765, 10.922], [4.397, 0.846, 10.922], [0.0, 0.001, 9.489], [2.929, 0.001, 9.491], [5.86, 0.0, 9.494], [8.789, -0.003, 9.487], [1.466, -2.538, 9.488], [4.394, -2.534, 9.495], [7.323, -2.538, 9.491], [10.255, -2.541, 9.485], [2.931, -5.074, 9.49], [5.858, -5.073, 9.491], [8.788, -5.076, 9.49], [11.72, -5.077, 9.488], [7.325, 0.846, 8.089], [10.254, 0.846, 8.089], [2.93, -1.692, 8.089], [5.86, -1.692, 8.089], [8.79, -1.692, 8.089], [11.719, -1.692, 8.089], [4.395, -4.229, 8.089], [7.325, -4.229, 8.089], [10.254, -4.229, 8.089], [13.184, -4.229, 8.089], [5.86, -6.766, 8.089], [4.395, 0.846, 8.089], [0.0, -0.0, 6.539], [2.93, -0.0, 6.539], [5.86, -0.0, 6.539], [8.79, -0.0, 6.539], [1.465, -2.537, 6.539], [4.395, -2.537, 6.539], [7.325, -2.537, 6.539], [10.255, -2.537, 6.539], [2.93, -5.075, 6.539], [5.86, -5.075, 6.539], [8.79, -5.075, 6.539], [11.72, -5.075, 6.539], [7.326, 0.846, 5.5], [10.255, 0.846, 5.5], [2.931, -1.691, 5.5], [5.861, -1.691, 5.5], [8.79, -1.691, 5.5], [11.72, -1.691, 5.5], [4.396, -4.228, 5.5], [7.326, -4.228, 5.5], [10.255, -4.228, 5.5], [13.185, -4.228, 5.5], [5.861, -6.766, 5.5], [4.396, 0.846, 5.5], [7.33, -4.236, 14.674], [5.966, -1.609, 14.778], [4.327, 0.771, 14.775], [5.766, -6.708, 14.658], [11.68, -1.714, 14.667], [8.891, -1.768, 14.645], [7.601, 0.842, 14.748], [10.291, -4.399, 14.738], [4.385, -4.062, 14.748], [12.991, 0.873, 14.734], [13.243, -4.176, 14.675], [8.458, -5.096, 17.063], [6.245, -3.35, 17.063], [4.228, -1.455, 17.049], [2.09, 0.298, 17.137], [12.485, -5.014, 17.108], [10.439, -2.931, 17.043], [8.226, -1.131, 17.131], [6.081, 0.626, 17.043], [14.53, -2.992, 17.046], [12.496, -0.909, 17.095], [10.293, 0.854, 16.202], [8.356, -3.191, 19.157], [6.225, -1.345, 19.157], [4.094, 0.5, 19.157], [6.358, -5.267, 19.157], [12.484, -2.96, 19.157], [10.353, -1.115, 19.157], [8.222, 0.731, 19.157], [10.486, -5.036, 19.157], [4.227, -3.421, 19.157], [12.351, 0.961, 19.157], [14.615, -4.805, 19.157], [8.422, -5.151, 21.195], [6.292, -3.306, 21.195], [4.161, -1.461, 21.195], [2.03, 0.385, 21.195], [12.551, -4.921, 21.195], [10.42, -3.075, 21.195], [8.289, -1.23, 21.195], [6.158, 0.615, 21.195], [14.548, -2.845, 21.195], [12.418, -0.999, 21.195], [10.287, 0.846, 21.195]]}, "work_of_adhesion_is_capped": "The calculated work to part is larger than the metal's own work of cohesion, so the work of adhesion is the latter. The work to part is the interface's, and a margin of under about 0.1 J/m² doesn't settle which would break first.", "notes_on_the_results": {"warnings": ["The first layer's atoms have moved sideways against one another by 1.0 Å in rms, so that layer has turned or rearranged under the rest of the film, and the results are for that structure. In PET-MAD this placing takes 3.48 J/m² to part, against a median of 3.48 for all 16.", "Relaxed from where they part, the two sides would give 3.66 J/m². The work to part is less, since a side lies lower when it's relaxed as it was first made."]}, "run_times": ["search of a film's placings with PET-MAD (116 atoms): 59 s on 16 vCPUs (AMD EPYC).", "r²SCAN+rVV10 relaxation of a slab, 5 runs (44 to 116 atoms): 26 to 3,166 s each on 16 vCPUs (AMD EPYC, Intel Xeon)."]}